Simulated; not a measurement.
{"formula": "Mn2TeSe3", "space_group": "Pm", "property": "orbital make-up of the electronic states", "method": {"name": "r²SCAN+rVV10, with Löwdin's projections of the states", "program": "our DFT code", "known_error": "In our tests on 61 crystals, our DFT code and VASP agreed within 0.05 eV on a centre and 1 point on a share nine times in ten, but another choice of orbitals often changes a share by 10 to 60% of itself, and typically moves a centre by 0.1 eV, or by 0.3 for an early metal's d and 0.7 for a metal's p."}, "notes": ["Our DFT code projects the states on free atoms' orbitals, made orthogonal by Löwdin's method, and our own script averages over energy, so counts and shares are approximate.", "A shell's centre is the mean energy of the middle 80% of its filled states, over all its element's atoms, and its marks are the means around their 10% and 90% points. Its count includes its share of the bonds, so a formally empty shell has one too.", "Energies are from the Fermi level, and states are counted down to −12 eV, or −17 for Te 5s, Te 5p and Se 4p. A shell may have gaps between its marks, so its centre is a mean and needn't be a level. Weight in a distant band can pull a mark far out, and the centre too.", "Densities of states are of both spins, and are converged to about 5%, except beside narrow peaks and in dips. Those at the Fermi level are averaged over about 0.1 eV, so beside a steep edge they take in its tail.", "The rest of the states lies in shells that aren't named, such as most elements' outer s, or in no orbital, as between the atoms. Most metals' empty p shells aren't projected on, so their neighbours' counts and shares take in part of that weight.", "These states are calculated without spin–orbit coupling, which would split Se 4p and Te 5p.", "The remaining notes are on the crystal's structure and ground state.", "Without a U, r²SCAN+rVV10 can turn an insulating sulfide or selenide with moments into a metal, as r²SCAN did GaV₄S₈ in our tests, though most such metals had no gap in HSE06 either.", "r²SCAN+rVV10 can give a metal moments that are too large, or that the real one lacks, and can choose the wrong order.", "r²SCAN's large moments on Mn made several metals' volumes over 5% too large in our tests."], "values": {"filled_shells": {"Mn 3d": {"electrons_per_atom": 5.4, "centre_eV": -3.53, "lower_mark_eV": -4.9, "upper_mark_eV": -1.9}, "Te 5s": {"electrons_per_atom": 1.9, "centre_eV": -11.41, "lower_mark_eV": -12.1, "upper_mark_eV": -7.7}, "Te 5p": {"electrons_per_atom": 4.2, "centre_eV": -2.99, "lower_mark_eV": -5.3, "upper_mark_eV": -0.9}, "Se 4p": {"electrons_per_atom": 4.6, "centre_eV": -3.22, "lower_mark_eV": -5.3, "upper_mark_eV": -1.1}}, "states_at_the_fermi_level_per_eV_per_atom": 0.34, "mean_states_per_eV_per_atom_in_ranges_from_the_fermi_level": {"−1.5 to 0 eV": 0.41, "−0.3 to 0 eV": 0.33, "0 to 0.3 eV": 0.33, "0 to 1.5 eV": 0.65}, "shares_at_the_fermi_level_percent": {"Se 4p": 55, "Mn 3d": 21, "Te 5p": 20, "Te 5s": 1, "the rest": 4}, "states_at_the_fermi_level_per_eV_per_atom_of_its_element": {"Mn 3d": 0.21, "Te 5s": 0.012, "Te 5p": 0.4, "Se 4p": 0.37}}, "structure": {"cell": {"a": 6.346, "b": 3.644, "c": 5.757, "beta": 89.88}, "sites": [["Mn", "1a", 0, 0, 0], ["Mn", "1b", 0.4793, 0.5, 0.0057], ["Te", "1a", 0.6567, 0, 0.7233], ["Se", "1a", 0.3244, 0, 0.2478], ["Se", "1b", 0.1588, 0.5, 0.7596], ["Se", "1b", 0.8201, 0.5, 0.2232]], "relaxed_in": "r²SCAN+rVV10", "starting_structure": "a calculated one from the Open Quantum Materials Database"}, "ground_state": {"method": "r²SCAN+rVV10", "program": "our DFT code", "energy_above_hull_meV_per_atom": 42, "magnetic_order": "ferromagnetic"}, "notes_on_the_results": {"notes": ["Within 1.5 eV of the Fermi level the density of states, per eV and atom and averaged over about 0.1 eV, is highest (1.17) at +1.15 eV. Within 1.5 eV of the Fermi level it is lowest (0.31) at −0.45 eV."]}, "run_times": {"this_property": ["Our DFT code, r²SCAN+rVV10 single point with density of states (6 atoms, 360 k-points, 2,376-point k-mesh for the density of states, spin-polarised): 2.3 min on 16 vCPUs (AMD EPYC)."]}}